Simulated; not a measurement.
{"formula": "Np(PO4)F", "space_group": "P2_1/c", "property": "phonon spectrum", "method": {"name": "harmonic phonons by finite displacements in r²SCAN", "program": "The DFT code for the forces and phonopy 4.13 for the interpolation, with our own scripts for the force constants and sums", "known_error": "In our tests of r²SCAN on magnetic insulators, mostly with a U, the highest optical frequency at Γ, without any longitudinal shift, was typically 1% from the measured one and at worst 35% (17 crystals), and the entropy, which lacks the spins' part, up to 22% too low (4)."}, "notes": ["The force constants are from frozen waves at 8 distinct wavevectors, on a superlattice that is at least 12 Å across.", "The LO–TO splitting is from Born charges and ε∞ found by perturbation theory with PBEsol+U, on the crystal as relaxed in PBEsol+U, with a U of 4 eV on Np, so the longitudinal modes and the highest frequency are less sure than the rest.", "The optical frequencies at Γ are without the shift of the longitudinal modes.", "The sums over the modes are given whether or not the crystal survives to each temperature, and leave out anharmonicity, thermal expansion and the spins' part.", "An instability between the calculated wavevectors could be missed, as could a weak one to a uniform strain.", "The Debye temperature is that of a Debye spectrum with the same mean frequency, and can lie far from the usual one, which rests on the sound waves.", "The dispersion's lines are in the reciprocal axes of the conventional cell, and run from Γ up to the wave that doubles the primitive cell. A point with * is interpolated, which is least sure for the lowest branches, and can make a real mode imaginary. At ζ = 0 the longitudinal modes have their shift for that direction.", "Wavevectors q are in the reciprocal axes of the conventional cell.", "The vibrations are calculated without spin–orbit coupling, which can shift them with such heavy atoms.", "We haven't tested the vibrations of any compound of Np, Pu, Am or Cm against measurement.", "The remaining notes are on the crystal's structure and ground state.", "A partly filled 5f shell has several states in r²SCAN, and a calculation can end in one that is up to 0.1 eV per atom above the lowest, with another gap and another ranking of the magnetic orders. An order of the 5f electrons can distort a crystal far more here than it really does: in our tests it strained a cubic one by 3.5%.", "The ground state's moments on neptunium are the spins alone, without the orbital moments that spin–orbit coupling brings. The real moments on neptunium, and their order, may be quite different, or they may vanish.", "r²SCAN puts the filled 5f levels of neptunium too high and the empty ones too low, so the real gap may be much wider than r²SCAN's, as it was by 1.5 to 2 eV in our tests of three dioxides.", "r²SCAN can choose the wrong magnetic order, or give one to a crystal that really has none."], "structure": {"cell": {"a": 6.959, "b": 6.319, "c": 8.659, "beta": 91.7}, "sites": [["Np", "4e", 0.2477, 0.1515, 0.4464], ["P", "4e", 0.2556, 0.6834, 0.6047], ["O", "4e", 0.0794, 0.6745, 0.0628], ["O", "4e", 0.2555, 0.6152, 0.7721], ["O", "4e", 0.2627, 0.0058, 0.9957], ["O", "4e", 0.4256, 0.6638, 0.0741], ["F", "4e", 0.2273, 0.1917, 0.7138]], "relaxed_in": "r²SCAN", "starting_structure": "a calculated one from the Materials Project"}, "values": {"has_imaginary_modes": false, "highest_frequency_cm-1": 1181, "optical_frequencies_at_gamma_cm-1": [44, 55, 75, 78, 86, 88, 90, 96, 96, 107, 117, 127, 137, 144, 151, 154, 161, 164, 167, 173, 177, 178, 184, 186, 188, 211, 211, 231, 234, 235, 244, 245, 252, 272, 279, 280, 281, 281, 282, 286, 287, 333, 334, 345, 363, 375, 377, 387, 423, 433, 441, 443, 471, 518, 520, 542, 551, 561, 564, 583, 589, 597, 605, 606, 608, 915, 917, 947, 952, 980, 991, 995, 996, 1020, 1023, 1039, 1040, 1064, 1090, 1105, 1171], "highest_longitudinal_frequency_at_gamma_cm-1": 1181, "frequencies_at_zone_boundary_cm-1": {"q = (0, 0, 1/2)": [27, 27, 60, 60, 87, 87, 94, 94, 96, 96, 106, 106, 117, 117, 122, 122, 136, 136, 153, 153, 162, 162, 170, 170, 180, 180, 184, 184, 218, 218, 224, 224, 247, 247, 256, 256, 278, 278, 280, 280, 285, 285, 287, 287, 360, 360, 362, 362, 373, 373, 427, 427, 435, 435, 456, 456, 518, 518, 547, 547, 575, 575, 579, 579, 600, 600, 609, 609, 916, 916, 950, 950, 985, 985, 995, 995, 1022, 1022, 1045, 1045, 1092, 1092, 1176, 1176], "q = (1/2, 0, 0)": [34, 37, 55, 61, 83, 87, 88, 96, 97, 99, 113, 114, 122, 122, 132, 136, 146, 148, 150, 163, 164, 170, 171, 182, 183, 188, 195, 197, 212, 216, 235, 235, 242, 243, 248, 249, 274, 275, 281, 283, 290, 291, 311, 314, 334, 337, 353, 356, 376, 377, 408, 409, 433, 435, 456, 458, 528, 530, 537, 539, 562, 564, 586, 586, 600, 602, 605, 605, 946, 946, 973, 974, 981, 983, 1008, 1011, 1031, 1031, 1042, 1046, 1081, 1081, 1134, 1138], "q = (0, 1/2, 0)": [43, 43, 75, 75, 86, 86, 94, 94, 98, 98, 118, 118, 124, 124, 131, 131, 135, 135, 146, 146, 158, 158, 175, 175, 177, 177, 192, 192, 218, 218, 219, 219, 250, 250, 259, 259, 269, 269, 282, 282, 282, 282, 305, 305, 337, 337, 352, 352, 380, 380, 403, 403, 447, 447, 453, 453, 529, 529, 537, 537, 567, 567, 586, 586, 594, 594, 620, 620, 918, 918, 948, 948, 977, 977, 999, 999, 1028, 1028, 1062, 1062, 1089, 1089, 1172, 1172], "q = (0, 1/2, 1/2)": [47, 47, 84, 84, 86, 86, 94, 94, 106, 106, 114, 114, 123, 123, 124, 124, 147, 147, 150, 150, 164, 164, 165, 165, 169, 169, 188, 188, 219, 219, 220, 220, 250, 250, 256, 256, 266, 266, 280, 280, 282, 282, 283, 283, 358, 358, 373, 373, 385, 385, 387, 387, 446, 446, 448, 448, 529, 529, 537, 537, 575, 575, 580, 580, 595, 595, 622, 622, 918, 918, 948, 948, 978, 978, 999, 999, 1026, 1026, 1048, 1048, 1097, 1097, 1174, 1174], "q = (1/2, 1/2, 0)": [71, 71, 88, 88, 93, 93, 97, 97, 115, 115, 116, 116, 133, 133, 135, 135, 138, 138, 151, 151, 157, 157, 174, 174, 177, 177, 187, 187, 218, 218, 223, 223, 253, 253, 266, 266, 268, 268, 272, 272, 289, 289, 327, 327, 337, 337, 355, 355, 378, 378, 410, 410, 440, 440, 448, 448, 530, 530, 532, 532, 568, 568, 587, 587, 598, 598, 603, 603, 938, 938, 941, 941, 988, 988, 994, 994, 1044, 1044, 1058, 1058, 1107, 1107, 1134, 1134], "q = (1/2, 0, 1/2)": [72, 72, 73, 73, 90, 90, 94, 94, 106, 106, 112, 112, 127, 127, 130, 130, 148, 148, 149, 149, 160, 160, 166, 166, 183, 183, 189, 189, 218, 218, 224, 224, 247, 247, 251, 251, 280, 280, 281, 281, 295, 295, 296, 296, 364, 364, 367, 367, 384, 384, 387, 387, 446, 446, 446, 446, 532, 532, 534, 534, 576, 576, 577, 577, 602, 602, 602, 602, 959, 959, 960, 960, 983, 983, 985, 985, 1033, 1033, 1034, 1034, 1122, 1122, 1126, 1126], "q = (1/2, 1/2, 1/2)": [80, 80, 83, 83, 100, 100, 102, 102, 116, 116, 125, 125, 129, 129, 135, 135, 140, 140, 143, 143, 164, 164, 166, 166, 180, 180, 180, 180, 220, 220, 222, 222, 258, 258, 260, 260, 262, 262, 268, 268, 293, 293, 297, 297, 365, 365, 366, 366, 393, 393, 394, 394, 440, 440, 441, 441, 529, 529, 532, 532, 581, 581, 581, 581, 600, 600, 601, 601, 938, 938, 940, 940, 992, 992, 993, 993, 1043, 1043, 1045, 1045, 1124, 1124, 1124, 1124]}, "dispersion_cm-1": {"(ζ, 0, 0)": {"ζ = 0": [0, 0, 0, 44, 55, 75, 78, 86, 88, 90, 96, 97, 107, 117, 127, 137, 144, 151, 154, 161, 164, 167, 177, 178, 184, 186, 187, 196, 211, 213, 231, 234, 235, 244, 245, 252, 272, 279, 280, 281, 282, 286, 287, 333, 334, 345, 361, 363, 375, 377, 387, 423, 433, 441, 443, 471, 520, 525, 542, 551, 561, 564, 583, 589, 597, 605, 606, 608, 917, 947, 952, 980, 991, 995, 996, 1020, 1023, 1039, 1040, 1048, 1064, 1090, 1105, 1171], "ζ = 1/4*": [18, 31, 48, 73, 76, 80, 81, 88, 92, 93, 99, 100, 111, 125, 128, 140, 145, 151, 155, 162, 165, 166, 173, 180, 183, 186, 187, 198, 210, 215, 233, 235, 237, 242, 248, 251, 272, 279, 280, 285, 285, 290, 290, 330, 335, 347, 350, 361, 375, 377, 392, 423, 430, 439, 447, 467, 522, 529, 538, 547, 562, 564, 583, 588, 598, 604, 605, 606, 928, 951, 959, 978, 986, 992, 1000, 1018, 1024, 1036, 1041, 1048, 1071, 1088, 1114, 1160], "ζ = 1/2": [34, 37, 55, 61, 83, 87, 88, 96, 97, 99, 113, 114, 122, 122, 132, 136, 146, 148, 150, 163, 164, 170, 171, 182, 183, 188, 195, 197, 212, 216, 235, 235, 242, 243, 248, 249, 274, 275, 281, 283, 290, 291, 311, 314, 334, 337, 353, 356, 376, 377, 408, 409, 433, 435, 456, 458, 528, 530, 537, 539, 562, 564, 586, 586, 600, 602, 605, 605, 946, 946, 973, 974, 981, 983, 1008, 1011, 1031, 1031, 1042, 1046, 1081, 1081, 1134, 1138]}, "(0, ζ, 0)": {"ζ = 0": [0, 0, 0, 44, 55, 75, 78, 86, 87, 90, 96, 96, 107, 117, 127, 137, 144, 151, 154, 161, 164, 167, 173, 178, 178, 186, 188, 191, 211, 211, 231, 234, 243, 245, 252, 268, 279, 280, 281, 281, 282, 286, 287, 333, 334, 345, 345, 363, 375, 377, 387, 423, 433, 443, 450, 471, 518, 520, 542, 551, 561, 564, 583, 590, 597, 605, 606, 627, 915, 917, 947, 952, 987, 991, 995, 996, 1020, 1023, 1040, 1064, 1090, 1104, 1170, 1171], "ζ = 1/4*": [31, 41, 42, 60, 74, 83, 83, 87, 89, 98, 103, 108, 110, 116, 132, 137, 145, 146, 152, 154, 157, 158, 164, 181, 184, 185, 188, 191, 212, 213, 227, 235, 238, 250, 256, 265, 269, 278, 281, 282, 283, 285, 288, 328, 336, 339, 347, 358, 377, 379, 395, 414, 439, 443, 452, 466, 523, 523, 539, 547, 564, 565, 582, 583, 601, 601, 611, 625, 917, 918, 947, 951, 977, 987, 996, 999, 1023, 1026, 1051, 1063, 1090, 1099, 1170, 1172], "ζ = 1/2": [43, 43, 75, 75, 86, 86, 94, 94, 98, 98, 118, 118, 124, 124, 131, 131, 135, 135, 146, 146, 158, 158, 175, 175, 177, 177, 192, 192, 218, 218, 219, 219, 250, 250, 259, 259, 269, 269, 282, 282, 282, 282, 305, 305, 337, 337, 352, 352, 380, 380, 403, 403, 447, 447, 453, 453, 529, 529, 537, 537, 567, 567, 586, 586, 594, 594, 620, 620, 918, 918, 948, 948, 977, 977, 999, 999, 1028, 1028, 1062, 1062, 1089, 1089, 1172, 1172]}, "(0, 0, ζ)": {"ζ = 0": [0, 0, 0, 44, 55, 75, 78, 86, 87, 90, 96, 96, 107, 117, 127, 137, 144, 154, 161, 164, 167, 173, 177, 178, 180, 184, 186, 192, 211, 211, 231, 235, 244, 245, 252, 255, 272, 280, 280, 281, 281, 282, 286, 287, 333, 345, 363, 375, 377, 387, 423, 429, 433, 441, 443, 471, 518, 520, 542, 551, 564, 566, 583, 589, 597, 605, 608, 611, 915, 917, 947, 952, 980, 991, 995, 996, 1020, 1023, 1039, 1061, 1064, 1105, 1171, 1181], "ζ = 1/4*": [14, 33, 39, 56, 73, 80, 83, 88, 92, 94, 97, 99, 106, 116, 120, 144, 145, 150, 151, 159, 166, 167, 172, 174, 179, 180, 184, 189, 212, 215, 227, 232, 247, 247, 248, 259, 275, 279, 280, 281, 283, 284, 286, 287, 343, 349, 366, 370, 376, 381, 426, 428, 430, 441, 446, 466, 518, 519, 544, 550, 568, 570, 581, 587, 598, 603, 608, 610, 916, 917, 948, 952, 981, 989, 995, 996, 1021, 1023, 1040, 1052, 1077, 1102, 1173, 1179], "ζ = 1/2": [27, 27, 60, 60, 87, 87, 94, 94, 96, 96, 106, 106, 117, 117, 122, 122, 136, 136, 153, 153, 162, 162, 170, 170, 180, 180, 184, 184, 218, 218, 224, 224, 247, 247, 256, 256, 278, 278, 280, 280, 285, 285, 287, 287, 360, 360, 362, 362, 373, 373, 427, 427, 435, 435, 456, 456, 518, 518, 547, 547, 575, 575, 579, 579, 600, 600, 609, 609, 916, 916, 950, 950, 985, 985, 995, 995, 1022, 1022, 1045, 1045, 1092, 1092, 1176, 1176]}}, "density_of_states": {"bin_width_cm-1": 100, "percent_of_modes": [10, 23, 18, 9, 6, 11, 3, 0, 0, 9, 6, 4]}, "mean_frequency_cm-1": 425, "mean_frequency_by_element_cm-1": {"Np": 131, "P": 644, "O": 489, "F": 245}, "debye_temperature_of_the_mean_frequency_K": 816, "widest_gap_cm-1": 288, "branch_groups": [{"branches": 56, "range_cm-1": [0, 471], "kinetic_energy_percent": {"O": 51, "F": 21, "Np": 21}}, {"branches": 4, "range_cm-1": [518, 551], "kinetic_energy_percent": {"O": 67, "P": 33}}, {"branches": 8, "range_cm-1": [561, 627], "kinetic_energy_percent": {"O": 69, "P": 29}}, {"branches": 16, "range_cm-1": [915, 1181], "kinetic_energy_percent": {"O": 70, "P": 30}}], "zero_point_energy_meV_per_atom": 79.1, "vibrational_free_energy_meV_per_atom": {"50 K": 79, "100 K": 77, "200 K": 67, "298 K": 50, "600 K": -37, "1000 K": -204}, "vibrational_entropy_J_per_K_mol_atoms": {"50 K": 1.7, "100 K": 5.7, "200 K": 13.6, "298 K": 20.0, "600 K": 34.0, "1000 K": 45.8}, "isochoric_heat_capacity_J_per_K_mol_atoms": {"50 K": 3.5, "100 K": 8.4, "200 K": 14.4, "298 K": 17.7, "600 K": 22.1, "1000 K": 23.8}, "isochoric_specific_heat_at_298_K_J_per_g_K": 0.352, "mean_on_site_force_constant_N_per_m": {"Np": 331, "P": 978, "O": 328, "F": 84}, "rms_displacement_along_one_axis_at_298_K_Å": {"Np": 0.065, "P": 0.07, "O": 0.102, "F": 0.129}, "rms_displacement_along_one_axis_at_0_K_Å": {"Np": 0.027, "P": 0.039, "O": 0.061, "F": 0.07}, "rms_displacement_by_axis_at_298_K_Å": {"Np": {"a": 0.065, "b": 0.064, "c": 0.065}, "P": {"a": 0.073, "b": 0.061, "c": 0.077}, "O": {"a": 0.113, "b": 0.087, "c": 0.104}, "F": {"a": 0.182, "b": 0.099, "c": 0.082}}}, "ground_state": {"method": "r²SCAN", "program": "dft", "energy_above_hull_meV_per_atom": 0, "magnetic_order": "antiferromagnetic"}, "notes_on_the_results": {"notes": ["The zone's boundary is listed only where a wave doubles the cell. The softest mode there has 68% of its kinetic energy on Np and 20% on O, and moves the atoms mostly along a. O moves furthest.", "The forces are those of its calculated antiferromagnetic order at 0 K.", "The remaining notes are on the crystal's structure and ground state.", "The crystal's relaxation began in space group Pnma with 28 atoms in the primitive cell, and didn't keep that symmetry."]}, "run_times": {"this_property": ["r²SCAN single point, 190 runs (spin-polarised): from 3.5 min (28 atoms, 64 k-points) to 15 min (56 atoms, 32 k-points) on 16 vCPUs (AMD EPYC), summing to 30 h.", "PBEsol+U single point, with its SCF unconverged (56 atoms, 18 k-points, spin-polarised): 6.1 min on 16 vCPUs (AMD EPYC).", "PBEsol+U single point, 4 runs (spin-polarised): from 59 s to 6.9 min (both of those: 56 atoms, 18 k-points) on 16 vCPUs (AMD EPYC), summing to 14 min.", "PBEsol+U search for the lowest filling of the orbitals (56 atoms, 4 k-points, spin-polarised, light settings): 2.4 min on 16 vCPUs (AMD EPYC).", "PBEsol+U relaxation (56 atoms, 18 k-points, spin-polarised, 8 steps): 9.1 min on 16 vCPUs (AMD EPYC).", "PBEsol+U single point with band energies, 2 runs (28 atoms, 96 k-points, spin-polarised): 68 s (bands at 20 k-points) and 1.9 min (bands at 84 k-points) on 16 vCPUs (AMD EPYC).", "PBEsol+U DFPT permittivity and Born charges with their ground state (28 atoms, 48 k-points, 192-point k-mesh for the field's response in a reduced basis, spin-polarised): 9.0 min on 16 vCPUs (AMD EPYC).", "phonopy, phonon spectrum and thermal properties from given force constants (28 atoms): 8 s on 4 vCPUs (AMD EPYC).", "phonopy, phonon density of states from given force constants (28 atoms): 3 s on 4 vCPUs (AMD EPYC).", "phonopy, phonon dispersion from given force constants (28 atoms): 1 s on 4 vCPUs (AMD EPYC).", "Together these used 493 vCPU-hours."]}}